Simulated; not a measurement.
{"formula": "C14H20N6NiS4", "space_group": "P-1", "property": "band gap under pressure", "method": {"name": "r²SCAN+rVV10, from cells of slightly less and more volume with the shape and atoms relaxed, at 0 K", "program": "dft", "known_error": "In our tests of r²SCAN on nine mostly stiff crystals without moments, the gap's dE/d ln V was on average 1.0 eV from the measured one and its dE/dP 7 meV per GPa, though a soft crystal's error per GPa can be many times that."}, "notes": ["Its molecules, chains or layers are only weakly bound to one another, so the modulus, and any slope per GPa, is rough."], "caution": "Some of these results are doubtful; see the notes after them.", "values": {"gap_slope_with_pressure_meV_per_GPa": -40.1, "gap_slope_with_log_volume_eV": 0.46, "least_direct_gap_slope_with_log_volume_eV": 0.58, "hydrostatic_bulk_modulus_GPa": 11.4}, "structure": {"cell": {"a": 7.312, "b": 8.394, "c": 9.994, "alpha": 65.17, "beta": 64.55, "gamma": 85.38}, "sites": [["Ni", "1a", 0, 0, 0], ["C", "2i", 0.0513, 0.7038, 0.7111], ["C", "2i", 0.0619, 0.8285, 0.7682], ["C", "2i", 0.1655, 0.9953, 0.6629], ["C", "2i", 0.2699, 0.0508, 0.4923], ["C", "2i", 0.3294, 0.8344, 0.228], ["C", "2i", 0.377, 0.5219, 0.3071], ["C", "2i", 0.3967, 0.7057, 0.0334], ["N", "2i", 0.0398, 0.599, 0.6666], ["N", "2i", 0.2995, 0.6734, 0.2089], ["N", "2i", 0.3576, 0.1021, 0.3509], ["H", "2i", 0.1454, 0.6394, 0.2539], ["H", "2i", 0.2469, 0.806, 0.3569], ["H", "2i", 0.2703, 0.9425, 0.156], ["H", "2i", 0.293, 0.4964, 0.4356], ["H", "2i", 0.3535, 0.4066, 0.2906], ["H", "2i", 0.3417, 0.8209, 0.9651], ["H", "2i", 0.353, 0.5906, 0.0249], ["H", "2i", 0.4918, 0.865, 0.1867], ["H", "2i", 0.4387, 0.2717, 1.0122], ["H", "2i", 0.461, 0.4419, 0.7367], ["S", "2i", 0.0615, 0.2333, 0.0222], ["S", "2i", 0.1719, 0.1458, 0.7383]], "relaxed_in": "r²SCAN+rVV10", "starting_structure": "a measured one from the Crystallography Open Database"}, "ground_state": {"method": "r²SCAN+rVV10", "program": "dft", "energy_above_hull_meV_per_atom": 240, "band_gap_eV": 1.23, "magnetic_order": "none"}, "notes_on_the_results": {"notes": ["With 2% less and more volume (steps of 0.02 in ln V), and the shape and atoms relaxed, the pressure changes by +0.24 and −0.21 GPa, which is a bulk modulus of 11.4 GPa. Each 1% of volume changes a by 0.48%, b by 0.27% and c by 0.15%, and the angles too.", "The r²SCAN+rVV10 gap changes by −10 meV when squeezed and by +8 meV when stretched, so dE/d ln V is 0.46 eV and dE/dP is −40.1 meV per GPa.", "The least direct gap changes by −12 meV when squeezed and by +11 meV when stretched, so its dE/d ln V is 0.58 eV and its dE/dP is −51.1 meV per GPa.", "A slope of under 1 eV in the volume is within the method's error, so even its sign is unsure.", "The remaining notes are on the crystal's structure and ground state.", "Its volume ends 6% smaller than in the measured structure from which it began. The calculation leaves out thermal and zero-point expansion.", "In our tests on crystals of molecules, so narrow a gap in r²SCAN+rVV10 was typically 40 to 50% narrower than HSE06's."]}, "run_times": {"this_property": ["r²SCAN+rVV10 relaxation in a fixed cell, 11 runs (45 atoms, 96 k-points): from 18 s (1 step) to 66 s (8 steps) on 16 vCPUs, summing to 7.9 min.", "r²SCAN+rVV10 single point with band energies, 3 runs (45 atoms): from 11 s (24 k-points, bands at 79 k-points) to 27 s (3×3×3 k-mesh, bands at 62 k-points) on 16 vCPUs, summing to 56 s.", "Together these used 2.4 vCPU-hours."]}}